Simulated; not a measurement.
{"formula": "NiPt2Ag", "space_group": "P4/mmm", "property": "magnetocrystalline anisotropy and orbital moments", "method": {"name": "r²SCAN with spin–orbit coupling, in the projected form, by second variation, summed by tetrahedra", "program": "dft", "known_error": "On 20 ferromagnetic metals in our tests, given their measured structures and orders, it had the measured easy direction for 16 and the anisotropy constant within a factor of two for 10, but another order can reverse its sign. r²SCAN has no unique form for spins that can tilt. On 60 random magnets with small cells, in the DFT code but with smearing, older PAW data and coarser k-meshes, the spin–orbit part in its multicollinear form, which we trust less, differed from the projected form's by a median of 21%, and had the other sign for 6. In the projected form, second variation came within 10% of self-consistent runs for 56 of the 58 of those that had both."}, "notes": ["With so heavy an element, second variation can be a third off a self-consistent result.", "The anisotropy is for 0 K, and includes the dipolar energy. We haven't tested the orbital moments against measurements.", "The remaining notes are on the crystal's structure and ground state.", "r²SCAN can give a metal moments that are too large, or that the real one lacks, and can choose the wrong order."], "structure": {"cell": {"a": 2.767, "c": 7.658}, "sites": [["Ni", "1a", 0, 0, 0], ["Pt", "2h", 0.5, 0.5, 0.2207], ["Ag", "1b", 0, 0, 0.5]], "relaxed_in": "r²SCAN", "starting_structure": "a calculated one from the Alexandria database"}, "values": {"anisotropy_constant_MJ_per_m3": -6.45, "anisotropy_energy_meV_per_magnetic_atom": -2.4, "easy_plane_at_right_angles_to": "c", "direction_is_clear_of_the_k_point_error": true, "field_that_turns_it_out_of_the_plane_T": 49, "spin_magnetisation_T": 0.33, "orbital_moments_μB": {"spins along c": {"Ni": 0.039, "Pt": 0.082, "Ag": -0.002}, "spins along a": {"Ni": 0.0, "Pt": 0.105, "Ag": -0.004}}}, "ground_state": {"method": "r²SCAN", "program": "dft", "energy_above_hull_meV_per_atom": 30, "magnetic_order": "ferromagnetic"}, "notes_on_the_results": {"notes": ["Spin–orbit coupling is added to the collinear state by second variation. In r²SCAN the spin moments within atomic spheres are Ni 1.13, Pt 0.31 μB. The magnetic atoms are taken to be those of Ni.", "The spins lie in the plane at right angles to c. Along c they cost 2.36 meV per magnetic atom more, so K = −6.45 MJ/m³, to within about 0.20 from the k-points and how they are summed.", "In meV per magnetic atom, the energy along a less that along c is made of −2.24 from spin–orbit coupling in second variation with smearing, −0.11 from removing the smearing and −0.01 from the dipolar fields between the atoms (without a sample's shape). Half the change in each element's spin–orbit energy is Ni +0.51, Pt −2.13, Ag −0.01. That splits what two elements cause together equally between them, and would add up to the first part if second order were exact.", "Orbital moments are means over a site's atoms, projected on orthogonalised (Löwdin) atomic orbitals, in second variation, and positive where parallel to the atom's spin.", "As a magnet it has no easy axis, and so no magnetic hardness.", "The dipolar part is summed over the spin density of the run without spin–orbit coupling. It leaves out each atom's field on itself, taking an atom to be all the points that lie nearest to it.", "In its projected form, r²SCAN sees the spin density only along the direction that is being tested, so a tilt of the spins away from that direction has no exchange field.", "The finest k-mesh has 26,460 points. The directions' energies are summed on it by tetrahedra, which have no smearing but converge more slowly with the k-mesh. The density, the spin and orbital moments and the elements' shares have a Gaussian smearing of 0.1 eV. The PAW data and the cutoff, of 627 eV, are the defaults of the DFT code."]}, "run_times": {"this_property": ["r²SCAN single point (4 atoms, 980 k-points, spin-polarised): 21 s on 4 vCPUs (Intel Xeon).", "NumPy and SciPy, dipolar sum over the spin density: 2 s on 4 vCPUs (Intel Xeon).", "r²SCAN single point with force-theorem magnetic anisotropy, continued from the converged state, 2 runs (4 atoms, 980 k-points, spin-polarised): 3.0 min (7,840-point k-mesh for the non-self-consistent bands) and 5.8 min (26,460-point k-mesh for the non-self-consistent bands) on 4 vCPUs (Intel Xeon).", "Together these used 36 vCPU-minutes."]}}